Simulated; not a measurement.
{"formula": "Sc2CoNi2", "space_group": "Immm", "property": "orbital make-up of the electronic states", "method": {"name": "r²SCAN, with Löwdin's projections of the states", "program": "our DFT code", "known_error": "In our tests on 61 crystals, our DFT code and VASP agreed within 0.05 eV on a centre and 1 point on a share nine times in ten, but another choice of orbitals often changes a share by 10 to 60% of itself, and typically moves a centre by 0.1 eV, or by 0.3 for an early metal's d and 0.7 for a metal's p."}, "notes": ["Our DFT code projects the states on free atoms' orbitals, made orthogonal by Löwdin's method, and our own script averages over energy, so counts and shares are approximate.", "A shell's centre is the mean energy of the middle 80% of its filled states, over all its element's atoms, and its marks are the means around their 10% and 90% points. Its count includes its share of the bonds, so a formally empty shell has one too.", "Energies are from the Fermi level, and states are counted down to −12 eV, or −17 for Sc 3d. A shell may have gaps between its marks, so its centre is a mean and needn't be a level. Weight in a distant band can pull a mark far out, and the centre too.", "Densities of states are of both spins, and are converged to about 5%, except beside narrow peaks and in dips. Those at the Fermi level are averaged over about 0.1 eV, so beside a steep edge they take in its tail.", "The rest of the states lies in shells that aren't named, such as most elements' outer s, or in no orbital, as between the atoms. Most metals' empty p shells aren't projected on, so their neighbours' counts and shares take in part of that weight.", "The d shell of Sc is wide enough to take in part of the neighbours' states, so its weight in the filled states and at the Fermi level can be too high.", "The remaining notes are on the crystal's structure and ground state.", "r²SCAN puts the magnetic metals Cr, Fe and Co too low in energy beside many of their compounds, so one that has been made can seem unstable, most of all where that element is among its competing phases.", "r²SCAN can give a metal moments that are too large, or that the real one lacks, and can choose the wrong order."], "values": {"filled_shells": {"Sc 3d": {"electrons_per_atom": 1.9, "centre_eV": -2.18, "lower_mark_eV": -4.1, "upper_mark_eV": -0.3}, "Co 3d": {"electrons_per_atom": 7.7, "centre_eV": -2.66, "lower_mark_eV": -4.2, "upper_mark_eV": -0.9}, "Ni 3d": {"electrons_per_atom": 8.8, "centre_eV": -2.4, "lower_mark_eV": -3.6, "upper_mark_eV": -1.2}}, "states_at_the_fermi_level_per_eV_per_atom": 0.61, "mean_states_per_eV_per_atom_in_ranges_from_the_fermi_level": {"−1.5 to 0 eV": 0.88, "−0.3 to 0 eV": 0.65, "0 to 0.3 eV": 0.73, "0 to 1.5 eV": 1.07}, "shares_at_the_fermi_level_percent": {"Sc 3d": 42, "Ni 3d": 18, "Co 3d": 17, "the rest": 23}, "states_at_the_fermi_level_per_eV_per_atom_of_its_element": {"Sc 3d": 0.65, "Co 3d": 0.51, "Ni 3d": 0.28}}, "structure": {"cell": {"a": 4.002, "b": 4.891, "c": 7.793}, "sites": [["Sc", "4i", 0, 0, 0.3028], ["Co", "2b", 0, 0.5, 0.5], ["Ni", "4g", 0, 0.2562, 0]], "relaxed_in": "r²SCAN", "starting_structure": "a calculated one from the Alexandria database"}, "ground_state": {"method": "r²SCAN", "program": "our DFT code", "energy_above_hull_meV_per_atom": 85, "magnetic_order": "antiferromagnetic"}, "repeats": [{"of": "the analysis of the shells", "report": ["VASP has no result, since this run didn't finish."]}, {"of": "the analysis of the Fermi level", "report": ["VASP has no result, since this run didn't finish."]}], "notes_on_the_results": {"notes": ["Within 1.5 eV of the Fermi level the density of states, per eV and atom and averaged over about 0.1 eV, is highest (1.54) at +0.45 eV. Within 1.5 eV of the Fermi level it is lowest (0.59) at −0.30 eV."]}, "run_times": {"this_property": ["Our DFT code, r²SCAN single point with density of states (20 atoms, 189 k-points, 1,120-point k-mesh for the density of states, spin-polarised): 3.1 min on 16 vCPUs (Intel Xeon)."]}}